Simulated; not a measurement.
{"formula": "Ba6Sb2PSe", "space_group": "P2_1/c", "property": "relaxed structure and formation energy", "method": {"name": "r²SCAN+rVV10", "program": "dft"}, "notes": ["A learned potential took the relaxation's first steps, and DFT finished it. No distortion of lower symmetry was looked for, except any that an order of spins or orbitals brings, so the crystal may be unstable against one.", "The values with spin–orbit coupling rest on a further run, with no atom moved and the spins started along c. All the others leave it out.", "The hull is built from a list of measured and predicted phases of these elements, in the same method. Most of those were relaxed by a learned potential and then loosely by DFT, which in a few left the potential's cell as it was.", "The states at the Fermi level are averaged over about 0.1 eV.", "A label such as Ba1 counts that element's sites, in the structure's order.", "Our list of phases has no other structure of this formula, so none was compared."], "caution": "Some of these results are doubtful; see the notes after them.", "values": {"formation_energy_eV_per_atom": -1.409, "energy_above_hull_meV_per_atom": 75, "cohesive_energy_eV_per_atom": 3.93, "band_gap_eV": 0.0, "states_at_fermi_level_per_eV_per_atom": 0.33, "unenhanced_sommerfeld_coefficient_mJ_per_K2_per_mol_of_atoms": 0.79, "density_g_per_cm3": 4.62, "volume_Å3_per_atom": 42.28, "magnetic_order": "ferromagnetic", "kind_of_order_is_decided_in_this_method": false, "net_moment_μB_per_formula_unit": 0.99, "formation_energy_with_spin_orbit_eV_per_atom": -1.411, "band_gap_with_spin_orbit_eV": 0.0, "states_at_fermi_level_with_spin_orbit_per_eV_per_atom": 0.33, "dimensions_of_bonding": 3, "is_polar": false, "nearest_neighbours_Å": {"Ba–P": 3.1, "Ba–Se": 3.2, "Ba–Sb": 3.5}, "neighbours": {"Ba1": "1 P at 3.10 Å, 1 Se at 3.20 Å and 2 Sb at 3.50 and 3.54 Å [BaPSeSb₂, with angles of 89 to 137°]", "Ba2": "1 P at 3.18 Å, 1 Se at 3.24 Å and 3 Sb (1 at 3.56, 1 at 3.66 and 1 at 4.16 Å)", "Ba3": "1 P at 3.14 Å, 1 Se at 3.31 Å and 3 Sb (1 at 3.52, 1 at 3.63 and 1 at 4.20 Å)", "Sb": "8 Ba (6 at 3.50 to 3.66 and 2 at 4.16 to 4.20 Å) [1 more Ba at 4.88 Å]", "P": "6 Ba (2 at 3.10, 2 at 3.14 and 2 at 3.18 Å) [PBa₆ octahedron, angles 87 to 93°]", "Se": "6 Ba (2 at 3.20, 2 at 3.24 and 2 at 3.31 Å) [SeBa₆ octahedron, angles 86 to 94°]"}, "lowest_mixture_of_other_formulas": [{"formula": "Ba5Sb2P", "space_group": "Pnma", "share_of_atoms": 0.8, "formation_energy_eV_per_atom": -1.256, "structure_is_by_analogy": true}, {"formula": "BaSe", "space_group": "Fm-3m", "share_of_atoms": 0.2, "formation_energy_eV_per_atom": -2.395, "structure_is_from": "the Materials Project"}], "energy_above_that_mixture_meV_per_atom": 75}, "structure": {"cell": {"a": 7.95, "b": 9.089, "c": 14.112, "beta": 123.97}, "sites": [["Ba", "4e", 0.111, 0.0512, 0.246], ["Ba", "4e", 0.2369, 0.6951, 0.0652], ["Ba", "4e", 0.3863, 0.183, 0.0665], ["Sb", "4e", 0.2938, 0.0981, 0.7483], ["P", "2a", 0, 0, 0], ["Se", "2d", 0.5, 0, 0.5]], "relaxed_in": "r²SCAN+rVV10", "before_relaxation": {"source": "a calculated one from the Alexandria database", "space_group": "P2_1/c", "cell": {"a": 8.069, "b": 9.124, "c": 14.347, "beta": 124.13}, "sites": [["Ba", "4e", 0.1096, 0.0508, 0.2452], ["Ba", "4e", 0.2406, 0.6962, 0.0663], ["Ba", "4e", 0.3848, 0.1835, 0.0684], ["Sb", "4e", 0.2915, 0.097, 0.7477], ["P", "2a", 0, 0, 0], ["Se", "2d", 0.5, 0, 0.5]]}}, "notes_on_the_results": {"notes": ["A rougher run with slight opposed spins ended close enough in energy to parallel spins that those may not be the lowest, so the kind of order isn't decided.", "The formation energy is relative to bcc Ba, rhombohedral Sb, black P (measured enthalpies usually start from red P or else from white P, which lies higher) and trigonal Se.", "DFT often gives a metal weak moments that the real one lacks, so this one's may not be real."], "on_the_method": {"known_error": "On compounds with a large volume per atom in our tests, it missed measured formation enthalpies by 0.06 eV per atom and volumes by 1.7% on average. Its competing phases and elements may have used any of our builds. Put on one zero, their energies agreed within 0.13 meV per atom in nine of ten, but about one magnetic run in fifty ended in another state."}}, "run_times": {"relaxation_and_ground_state": ["The learned potential PET-MAD, first guess at the structure, which DFT may not use (20 atoms): 17 s on 4 vCPUs (AMD EPYC).", "r²SCAN+rVV10 single point, 10 runs (20 atoms): from 9 s (12 k-points, spin-polarised) to 2.3 min (60 k-points, spin-polarised, light settings) on 16 vCPUs, summing to 7.2 min.", "r²SCAN+rVV10 relaxation, 5 runs (20 atoms): from 24 s (54 k-points, 6 steps) to 2.2 min (54 k-points, spin-polarised, 6 steps) on 16 vCPUs, summing to 4.8 min.", "r²SCAN+rVV10 single point with band energies, 2 runs (20 atoms, 120 k-points, spin-polarised): 64 s (bands at 113 k-points) and 2.0 min (bands at 20 k-points) on 16 vCPUs.", "r²SCAN+rVV10 single point with density of states (20 atoms, 24 k-points, 192-point k-mesh for the density of states, spin-polarised): 30 s on 16 vCPUs (AMD EPYC).", "r²SCAN+rVV10+SOC single point with density of states (20 atoms, 24 k-points, 192-point k-mesh for the density of states): 1.7 min on 16 vCPUs (AMD EPYC).", "Together these used 4.6 vCPU-hours."]}}